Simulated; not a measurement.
{"formula": "Ca3SnH2", "space_group": "Cmcm", "property": "electronic permittivity and Born charges", "method": {"name": "HSE06 perturbation theory, with the ions held, on the structure from r²SCAN", "program": "dft", "known_error": "In our tests of HSE06 on 19 crystals without moments, the electronic permittivity was typically 2% from the measured one, and at worst 35% too low."}, "notes": ["The indices and the reflectance, at normal incidence, hold well below the gap and above the vibrations, and the polarisability is by Clausius and Mossotti's relation. A single permittivity is a mean over directions, and the single index and the reflectance follow from the mean electronic permittivity. The principal indices are listed lowest first, and the birefringence is their spread.", "Tensors have x along a and y in the plane of a and b, and a Born tensor is that of the atom at its site's listed position, with a row for each direction of the field. An element's sites are numbered in the structure's order.", "The structure's stability wasn't tested in HSE06.", "The values leave out spin–orbit coupling."], "caution": "Some of these results are doubtful; see the notes after them.", "values": {"electronic_permittivity": 11.0, "refractive_index": 3.32, "principal_refractive_indices": [3.194, 3.322, 3.451], "birefringence": 0.257, "reflectance_below_the_gap": 0.289, "electronic_polarisability_Å3_per_formula_unit": 24.2, "electronic_permittivity_tensor": [[11.9, 0, 0], [0, 10.2, 0], [0, 0, 11.0]], "born_charges_e": [{"site": "Ca1", "mean": 2.59, "tensor": [[2.97, 0, 0], [0, 2.61, 0], [0, 0, 2.2]]}, {"site": "Ca2", "mean": 1.82, "tensor": [[1.75, -0.77, 0], [-0.53, 1.8, 0], [0, 0, 1.91]]}, {"site": "Sn", "mean": -3.52, "tensor": [[-3.6, 0, 0], [0, -3.01, 0], [0, 0, -3.95]]}, {"site": "H", "mean": -1.35, "tensor": [[-1.43, 0, 0], [0, -1.6, 0.08], [0, 0.12, -1.03]]}]}, "structure": {"cell": {"a": 8.852, "b": 11.364, "c": 5.233}, "sites": [["Ca", "4c", 0, 0.1094, 0.25], ["Ca", "8g", 0.2027, 0.3891, 0.25], ["Sn", "4c", 0, 0.6932, 0.25], ["H", "8e", 0.1516, 0, 0]], "relaxed_in": "r²SCAN", "starting_structure": "a measured one from the Crystallography Open Database"}, "ground_state": {"method": "r²SCAN", "program": "dft", "energy_above_hull_meV_per_atom": 0, "magnetic_order": "none"}, "notes_on_the_results": {"notes": ["Where the gap without exact exchange is narrow or closed, as it is here, HSE06's electronic permittivity can be far off.", "The remaining notes are on the crystal's structure and ground state.", "In r²SCAN, a gap as narrow as this crystal's is often half the real one, or less."]}, "run_times": {"this_property": ["HSE06 single point (12 atoms, 32 k-points): 13 s on 16 vCPUs (Intel Xeon).", "HSE06 DFPT permittivity and Born charges with their ground state (12 atoms, 32 k-points, 960-point k-mesh for the field's response in a reduced basis, 12-point k-mesh for the exact exchange in that response): 24 min on 32 vCPUs (AMD EPYC).", "Together these used 13 vCPU-hours."]}}